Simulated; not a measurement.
{"material": "amorphous SiO₂/largely crystalline HfO₂ with an oxide layer of 75% Tc and 25% Zr", "family": "dipole layers between amorphous silica and largely crystalline hafnia", "design": {"dopant": "Tc", "codopant": "Zr", "share": 25}, "added_cations_1e14_per_cm2": {"Tc": 5.44, "Zr": 1.81}, "method": "Learned potentials made this structure. NEP89 quenched the two films, and PET-MAD relaxed them, and then, with every mass set to 25 u, melted the middle of the stack at 5000 K, held it at 3200 K for 4.5 ps, cooled it to 1400 K in 9 ps and then to 100 K, and relaxed it. r²SCAN at 500 eV (PAW, Γ point, dipole correction) then relaxed it for up to 12 steps, towards 0.12 eV/Å. Atoms tagged 0 stayed where the potentials put them, and those tagged 2 moved as one body. The undoped stacks' and crystalline oxides' values were calculated beforehand in the DFT code, with the same PAW files. A threshold shift is the vacuum step of a blank, which is the same stack with a layer of HfO₂, less this stack's. In trials with Tc alone, no chain of bonds joined the silica to the hafnia in 8 of 11 cells. The shift of such a cell is that of two separate faces with the oxide between them, and not of a bonded gate stack.", "check_against_measurements": "This method missed its check: for six elements, differences between mean shifts were 0.32 V off, where 0.25 was allowed and predicting no change gives 0.44. That supports a large change's direction, and not its size. The other quantities are unchecked. No measured shift was compared for Tc. No measured shift was compared for Zr.", "limits": "There is no silicon channel, gate metal or fixed charge, and the layer was put at the interface by hand. The potentials have no explicit long-range electrostatics. PET-MAD's energies favour large dipoles more than r²SCAN's do, so it probably exaggerates differences between layers. The slab's free faces can set its gap. The melt's height is fixed by an assumed volume for each oxide, which the added thickness mostly repeats.", "note": "This is one small glass. Its step scatters from glass to glass by 0.6 to 1.2 V, depending on the layer, so only the mean of many is a prediction. A state's shares are as the DFT code divides it among the atoms, and another division would give other shares.", "zero_of_the_shifts": "The blank only adds HfO₂ to HfO₂, which should shift nothing, yet its vacuum step lies 0.26 ± 0.05 V from that of the stack with no layer, for an unknown cause. So the zero of these shifts is unsure by about that much, and those from the blank were mostly more negative than the measured ones. This layer's mean shift is negative from the blank and positive from the stack with no layer, so the calculation doesn't show which way it moves a threshold.", "r2SCAN": {"vacuum_step_hafnia_less_silica_eV": 0.238, "slab_gap_eV": 0.914, "highest_filled_state_shares": {"O": 0.96, "Si": 0.0, "Hf": 0.04, "Tc": 0.0, "Zr": 0.0}, "lowest_empty_state_shares": {"O": 0.47, "Si": 0.0, "Hf": 0.03, "Tc": 0.5, "Zr": 0.0}, "threshold_shift_V": -2.092, "largest_force_left_eV_per_angstrom": 0.08, "dopants": {"Tc": {"effective_coordination_number": 4.07, "oxygen_bond_angstrom": 1.739, "share_of_its_oxygens_on_Si": 0.08, "share_of_its_oxygens_on_Hf": 0.5}, "Zr": {"effective_coordination_number": 5.51, "oxygen_bond_angstrom": 2.098, "share_of_its_oxygens_on_Si": 0.0, "share_of_its_oxygens_on_Hf": 0.85}}, "Si_O_Si_bridges": 47, "oxygens_on_one_Si": 2, "O_O_bonds": 0}, "structure_from_the_learned_potentials": {"cell_angstrom": [10.5, 10.5, 32.0], "elements": "O O O O O O O O O O Si O O Si O Si O Si Si Si O O Si O Si Si O O O O O O O O O Si Si Si Si O O O O Si Si Si Si O O O O O O Si O Si Si Si O Si Si O O O Si O O O O O O O Hf O O Hf O O O Hf Hf O Hf O Hf Hf Hf Hf O Hf O O Hf O O O Hf Hf Hf O O O O O O O O O O O O Hf Hf O Hf Hf O O O Hf O O Hf O O O O O Hf O O O O O O Hf O O Hf O O O O Hf O O O O O O Tc O O Tc O O O Zr O O Zr Tc Tc O O O O Tc O O O O O O Tc O O", "tags": "000000101001100110010111001110000001011111110011010100101011101010111111111211222211112211212122112222211112221211221211111121212122122122112222111111111111111111111111111111111", "positions_angstrom": [[5.554, 1.892, 6.444], [6.562, 4.452, 5.935], [10.26, 9.547, 7.881], [0.335, 1.472, 9.0], [4.855, 10.169, 7.808], [3.696, 0.195, 5.468], [9.725, 4.484, 11.728], [0.95, 10.071, 5.554], [1.922, 9.415, 12.77], [6.982, 8.707, 7.909], [5.445, 3.518, 6.738], [2.914, 7.261, 13.554], [4.675, 0.947, 11.655], [2.313, 3.588, 6.371], [0.058, 5.784, 8.147], [3.547, 7.12, 9.784], [1.336, 5.996, 18.2], [0.138, 5.9, 6.532], [1.889, 1.726, 8.604], [3.242, 8.506, 12.548], [4.656, 7.613, 8.713], [2.171, 6.922, 8.965], [1.731, 6.129, 13.649], [7.977, 3.717, 9.845], [2.177, 0.62, 5.928], [10.296, 10.442, 9.21], [7.223, 4.242, 12.305], [1.895, 1.272, 11.942], [8.591, 2.034, 11.769], [8.821, 9.131, 5.85], [3.919, 3.954, 6.28], [5.776, 3.847, 8.328], [0.394, 7.495, 6.182], [2.238, 0.575, 7.536], [6.264, 9.827, 5.668], [5.594, 10.104, 11.691], [7.304, 8.705, 6.296], [3.307, 1.71, 11.246], [0.94, 5.987, 9.449], [0.247, 6.597, 13.155], [8.858, 0.036, 10.0], [6.464, 5.759, 10.33], [3.26, 8.17, 10.967], [2.815, 4.642, 11.175], [7.601, 5.665, 6.378], [6.919, 4.729, 9.132], [8.607, 0.434, 11.578], [4.742, 9.157, 12.752], [7.612, 5.646, 8.0], [3.86, 5.726, 10.57], [9.173, 5.46, 5.931], [9.961, 10.479, 12.398], [2.057, 3.175, 7.919], [10.387, 9.056, 6.338], [0.864, 9.858, 10.32], [5.102, 0.3, 6.324], [6.933, 5.788, 11.889], [5.566, 8.991, 8.674], [1.571, 4.635, 10.123], [1.009, 10.389, 11.864], [8.418, 3.563, 11.413], [7.103, 7.134, 5.841], [5.86, 6.379, 12.958], [1.957, 2.213, 5.505], [9.834, 6.109, 11.906], [1.336, 4.87, 6.022], [5.728, 9.453, 10.211], [8.305, 6.66, 12.044], [3.604, 3.277, 11.429], [0.02, 6.71, 10.567], [3.041, 1.497, 9.681], [7.159, 10.373, 12.114], [5.023, 3.193, 21.065], [7.508, 8.193, 20.282], [8.376, 6.856, 22.795], [1.377, 7.209, 25.0], [4.882, 1.57, 22.528], [6.348, 2.967, 16.836], [8.376, 5.843, 26.476], [10.127, 4.544, 26.105], [4.879, 1.96, 25.003], [4.879, 5.84, 26.472], [4.708, 2.439, 18.005], [10.431, 1.742, 20.768], [8.916, 9.347, 19.582], [7.445, 4.475, 17.769], [6.625, 9.792, 26.102], [6.629, 4.547, 26.103], [9.605, 7.951, 18.383], [6.867, 0.737, 22.269], [6.625, 8.32, 24.71], [5.01, 7.479, 15.489], [1.376, 1.958, 25.004], [8.276, 10.429, 17.893], [1.375, 8.649, 26.525], [8.375, 0.59, 26.48], [6.743, 7.992, 22.194], [1.532, 8.087, 21.166], [10.125, 9.794, 26.103], [3.128, 3.069, 24.719], [10.127, 3.07, 24.717], [8.374, 8.649, 26.522], [4.88, 3.4, 26.529], [1.341, 6.992, 22.852], [2.389, 9.589, 22.153], [1.576, 4.373, 22.53], [8.533, 1.707, 22.943], [4.873, 0.59, 26.475], [10.127, 8.319, 24.713], [3.127, 8.321, 24.713], [5.67, 6.676, 20.627], [8.376, 7.208, 24.998], [3.487, 5.743, 22.396], [5.593, 3.914, 19.163], [4.876, 7.208, 24.998], [3.128, 4.544, 26.105], [5.56, 8.97, 18.735], [1.377, 5.839, 26.473], [9.104, 5.155, 17.071], [10.044, 5.776, 22.414], [4.684, 1.452, 19.805], [8.019, 9.573, 22.659], [8.699, 2.837, 20.422], [4.222, 4.935, 14.851], [8.378, 3.401, 26.53], [10.396, 9.378, 20.957], [10.124, 5.791, 24.517], [2.067, 2.636, 14.785], [8.377, 1.957, 25.005], [5.544, 9.679, 21.683], [1.376, 3.398, 26.533], [3.119, 0.542, 24.518], [9.664, 3.956, 21.824], [3.127, 5.793, 24.519], [10.122, 0.542, 24.52], [3.817, 0.176, 21.378], [4.876, 8.648, 26.526], [6.624, 0.542, 24.519], [9.945, 6.068, 18.664], [6.932, 2.694, 21.278], [1.374, 0.589, 26.477], [6.628, 5.792, 24.515], [6.629, 3.071, 24.716], [3.125, 9.795, 26.103], [5.851, 0.64, 17.157], [3.102, 0.98, 17.524], [7.037, 6.591, 18.059], [10.5, 6.611, 20.659], [8.263, 0.623, 20.602], [2.546, 1.844, 20.944], [7.479, 1.254, 17.065], [2.212, 4.993, 12.619], [1.536, 5.463, 15.125], [5.791, 7.333, 19.023], [3.321, 3.754, 17.682], [8.236, 2.489, 18.282], [4.39, 6.608, 18.232], [2.944, 5.26, 18.92], [8.093, 1.263, 15.519], [0.829, 3.769, 19.838], [9.959, 0.412, 22.356], [2.216, 10.086, 18.034], [5.465, 6.05, 14.749], [2.772, 9.536, 19.641], [0.613, 3.243, 16.988], [10.004, 3.479, 14.512], [4.87, 7.203, 22.903], [1.332, 3.048, 21.337], [4.882, 4.427, 22.583], [6.743, 5.405, 15.684], [2.933, 6.771, 20.631], [0.569, 10.463, 18.184], [8.475, 4.702, 19.534], [3.217, 4.245, 20.68], [0.915, 3.693, 15.399], [2.41, 8.852, 16.919], [0.96, 1.869, 22.853]]}, "structure_after_r2SCAN": {"cell_angstrom": [10.5, 10.5, 32.0], "elements": "O O O O O O O O O O Si O O Si O Si O Si Si Si O O Si O Si Si O O O O O O O O O Si Si Si Si O O O O Si Si Si Si O O O O O O Si O Si Si Si O Si Si O O O Si O O O O O O O Hf O O Hf O O O Hf Hf O Hf O Hf Hf Hf Hf O Hf O O Hf O O O Hf Hf Hf O O O O O O O O O O O O Hf Hf O Hf Hf O O O Hf O O Hf O O O O O Hf O O O O O O Hf O O Hf O O O O Hf O O O O O O Tc O O Tc O O O Zr O O Zr Tc Tc O O O O Tc O O O O O O Tc O O", "tags": "000000101001100110010111001110000001011111110011010100101011101010111111111211222211112211212122112222211112221211221211111121212122122122112222111111111111111111111111111111111", "positions_angstrom": [[5.554, 1.892, 6.444], [6.562, 4.452, 5.935], [10.26, 9.547, 7.881], [0.335, 1.472, 9.0], [4.855, 10.169, 7.808], [3.696, 0.195, 5.468], [9.74, 4.49, 11.747], [0.95, 10.071, 5.554], [1.944, 9.435, 12.75], [6.982, 8.707, 7.909], [5.445, 3.518, 6.738], [2.97, 7.314, 13.56], [4.684, 0.961, 11.627], [2.313, 3.588, 6.371], [0.058, 5.784, 8.147], [3.542, 7.125, 9.775], [1.718, 6.37, 17.938], [0.138, 5.9, 6.532], [1.889, 1.726, 8.604], [3.272, 8.541, 12.535], [4.656, 7.613, 8.713], [2.155, 6.95, 8.971], [1.789, 6.186, 13.632], [7.99, 3.728, 9.84], [2.177, 0.62, 5.928], [10.296, 10.442, 9.21], [7.236, 4.251, 12.293], [1.895, 1.291, 11.932], [8.618, 2.042, 11.746], [8.821, 9.131, 5.85], [3.919, 3.954, 6.28], [5.776, 3.847, 8.328], [0.394, 7.495, 6.182], [2.238, 0.575, 7.536], [6.264, 9.827, 5.668], [5.613, 10.127, 11.676], [7.304, 8.705, 6.296], [3.311, 1.72, 11.238], [0.934, 6.002, 9.452], [0.289, 6.61, 13.151], [8.861, 0.033, 9.997], [6.478, 5.768, 10.323], [3.276, 8.17, 10.965], [2.83, 4.658, 11.156], [7.601, 5.665, 6.378], [6.919, 4.729, 9.132], [8.623, 0.443, 11.572], [4.767, 9.186, 12.733], [7.612, 5.646, 8.0], [3.875, 5.72, 10.518], [9.173, 5.46, 5.931], [9.974, 10.482, 12.388], [2.057, 3.175, 7.919], [10.387, 9.056, 6.338], [0.873, 9.862, 10.312], [5.102, 0.3, 6.324], [6.954, 5.795, 11.876], [5.566, 8.991, 8.674], [1.567, 4.652, 10.125], [1.019, 10.403, 11.853], [8.437, 3.574, 11.408], [7.103, 7.134, 5.841], [5.853, 6.422, 12.901], [1.957, 2.213, 5.505], [9.853, 6.114, 11.921], [1.336, 4.87, 6.022], [5.747, 9.463, 10.203], [8.323, 6.662, 12.066], [3.602, 3.285, 11.415], [0.009, 6.717, 10.568], [3.04, 1.496, 9.677], [7.172, 10.398, 12.105], [5.528, 3.562, 20.958], [8.02, 8.55, 20.113], [8.978, 7.27, 22.602], [1.982, 7.631, 24.811], [5.465, 1.964, 22.416], [6.743, 3.282, 16.678], [8.982, 6.265, 26.286], [10.732, 4.966, 25.915], [5.484, 2.382, 24.814], [5.484, 6.262, 26.283], [5.12, 2.777, 17.893], [11.075, 2.165, 20.565], [9.405, 9.724, 19.416], [7.89, 4.743, 17.652], [7.23, 10.214, 25.913], [7.235, 4.969, 25.914], [10.067, 8.345, 18.175], [7.446, 1.129, 22.133], [7.231, 8.742, 24.521], [5.229, 7.787, 15.372], [1.981, 2.38, 24.815], [8.596, 10.706, 17.732], [1.981, 9.071, 26.336], [8.98, 1.012, 26.29], [7.342, 8.389, 22.017], [2.051, 8.497, 20.953], [10.73, 10.216, 25.914], [3.733, 3.491, 24.529], [10.732, 3.492, 24.527], [8.979, 9.071, 26.333], [5.486, 3.822, 26.34], [1.915, 7.429, 22.65], [2.87, 10.032, 21.93], [2.092, 4.86, 22.409], [9.146, 2.126, 22.715], [5.479, 1.012, 26.286], [10.732, 8.741, 24.524], [3.732, 8.743, 24.524], [6.199, 6.947, 20.454], [8.982, 7.63, 24.808], [4.078, 6.192, 22.217], [6.075, 4.214, 19.022], [5.481, 7.63, 24.809], [3.733, 4.966, 25.916], [5.947, 9.212, 18.639], [1.983, 6.261, 26.284], [9.516, 5.453, 16.898], [10.638, 6.183, 22.24], [5.161, 1.759, 19.66], [8.611, 9.976, 22.466], [9.258, 3.187, 20.302], [4.41, 5.196, 15.058], [8.983, 3.823, 26.34], [10.907, 9.747, 20.772], [10.729, 6.213, 24.328], [2.495, 2.779, 14.864], [8.982, 2.379, 24.815], [6.112, 10.088, 21.539], [1.982, 3.82, 26.343], [3.725, 0.964, 24.329], [10.282, 4.349, 21.63], [3.732, 6.215, 24.329], [10.728, 0.964, 24.33], [4.388, 0.582, 21.286], [5.482, 9.07, 26.337], [7.229, 0.964, 24.329], [10.354, 6.46, 18.468], [7.45, 3.038, 21.096], [1.979, 1.011, 26.288], [7.234, 6.214, 24.326], [7.235, 3.493, 24.526], [3.731, 10.217, 25.914], [6.175, 0.965, 16.994], [3.434, 1.387, 17.403], [7.5, 6.894, 17.918], [11.037, 6.991, 20.447], [8.874, 1.023, 20.423], [3.242, 2.371, 20.966], [7.815, 1.544, 16.935], [2.279, 5.053, 12.606], [1.676, 5.532, 15.112], [6.183, 7.562, 18.844], [3.719, 4.095, 17.619], [8.651, 2.767, 18.115], [4.817, 6.816, 18.049], [3.228, 5.585, 18.817], [8.424, 1.518, 15.385], [1.46, 4.252, 19.682], [10.568, 0.809, 22.157], [2.502, 10.509, 17.864], [5.627, 6.293, 14.745], [3.146, 9.891, 19.39], [0.947, 3.317, 17.032], [10.381, 3.381, 14.511], [5.452, 7.633, 22.702], [1.914, 3.51, 21.234], [5.459, 4.848, 22.418], [7.02, 5.738, 15.551], [3.459, 7.192, 20.409], [0.871, 10.917, 18.119], [8.964, 5.011, 19.375], [3.735, 4.689, 20.606], [1.238, 3.738, 15.436], [2.596, 9.336, 16.676], [1.523, 2.306, 22.677]]}, "run_times": ["melt and quench of 2 cells with the learned potential PET-MAD, 64 runs (177 atoms): 2,389 to 5,946 s each on 4 vCPUs (AMD EPYC, Intel Xeon).", "r²SCAN relaxation, 128 runs (177 atoms): 175 to 1,146 s each on 16 vCPUs (AMD EPYC, Intel Xeon).", "HSE06 single point, 2 runs (177 atoms): 829 to 1,433 s each on 16 vCPUs (AMD EPYC, Intel Xeon)."]}